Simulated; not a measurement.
{"formula": "Li8NbO6", "space_group": "P-1", "property": "altermagnetism and spin splitting", "method": {"name": "r²SCAN", "program": "dft", "known_error": "Its classing of a given order agreed with a second analysis for all 137 antiferromagnets in our tests, so it is as sure as the calculated order and structure."}, "notes": ["The remaining notes are on the crystal's structure and ground state.", "r²SCAN can choose the wrong magnetic order, or give one to a crystal that really has none."], "caution": "The crystal's structure or ground state is in some doubt; see the notes after the results.", "values": {"is_altermagnet": false, "largest_spin_moment_within_a_sphere_μB": 0.45}, "structure": {"cell": {"a": 5.332, "b": 5.453, "c": 5.923, "alpha": 91.19, "beta": 115.77, "gamma": 118.99}, "sites": [["Li", "2i", 0.1283, 0.2356, 0.637], ["Li", "2i", 0.263, 0.496, 0.3671], ["Li", "2i", 0.2999, 0.6317, 0.9748], ["Li", "2i", 0.4117, 0.8973, 0.6461], ["Nb", "1a", 0, 0, 0], ["O", "2i", 0.1298, 0.9057, 0.754], ["O", "2i", 0.1564, 0.7628, 0.2437], ["O", "2i", 0.4812, 0.3912, 0.2403]], "relaxed_in": "r²SCAN", "starting_structure": "a calculated one from the Materials Project"}, "ground_state": {"method": "r²SCAN", "program": "dft", "energy_above_hull_meV_per_atom": 57, "magnetic_order": "antiferromagnetic"}, "notes_on_the_results": {"notes": ["In the calculated order, spins are parallel out to 5.33 Å, and opposed in all of the Nb–Nb pairs at 5.45 Å and in all at 5.48 Å. The real crystal's pattern can be another.", "It isn't an altermagnet, since a translation takes one spin's atoms to the other's, which makes the two spins' bands the same at every k-point. None of the orders that were searched is one.", "The remaining notes are on the crystal's structure and ground state.", "Without a U, the gap in r²SCAN of a compound with moments on an open d shell can be several times too narrow."]}}